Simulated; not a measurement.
{"formula": "DyCrO3", "space_group": "Pnma", "property": "refractive index and optical absorption", "method": {"name": "r²SCAN+U by independent particles, moved to HSE06's gap, without excitons, local fields, phonons or spin–orbit coupling", "program": "our DFT code", "known_error": "We have no test on magnets or with 4f electrons held in the core, and in our tests on 54 other crystals with direct gaps over 1.2 eV, it missed the refractive index measured below the gap by 3% on average."}, "notes": ["In a magnet one shift for all transitions is crude, and those within an ion's own shell, which colour many such crystals, are missing. The 4f electrons of Dy are held in the core, so every transition from or to them is missing, and the real crystal can absorb light below these onsets.", "The onsets share the error of HSE06's gap. In our tests on 44 magnetic insulators of 3d metals, HSE06 missed the measured gap, mostly an edge of absorption, by 0.7 eV on average, and was usually too wide.", "Coordinates of k are in the reciprocal axes of the conventional cell.", "The remaining notes are on the crystal's structure and ground state.", "Dy is calculated as trivalent, with its 4f electrons held in the core, so their moment and levels are left out. Its PAW file is pslibrary's, regenerated with an added f projector that was set by agreement with VASP.", "In our tests on oxides, the gap in r²SCAN with a U missed measured ones by 0.5 eV on average, and was about as often too wide as too narrow.", "r²SCAN+U can choose the wrong magnetic order, or give one to a crystal that really has none."], "caution": "The crystal's structure or ground state is in some doubt; see the notes after the results.", "values": {"refractive_index_at_long_wavelengths": 2.1, "electronic_permittivity": 4.41, "refractive_index_at_589_nm": 2.14, "refractive_index_at_589_nm_by_polarisation": {"along a": 2.16, "along b": 2.12, "along c": 2.14}, "birefringence_at_long_wavelengths": 0.035, "birefringence_at_589_nm": 0.038, "abbe_number": 37, "onset_of_direct_absorption_at_1_per_μm_eV": 4.67, "onset_above_band_gap_eV": 0.25, "onset_of_direct_absorption_at_10_per_μm_eV": 5.27, "direct_absorption_at_589_nm_per_μm": 0, "efficiency_of_an_ideal_solar_cell_0.5_μm_thick_by_direct_absorption_percent": 0.0}, "structure": {"cell": {"a": 5.53, "b": 7.538, "c": 5.234}, "sites": [["Dy", "4c", 0.068, 0.25, 0.4815], ["Cr", "4a", 0, 0, 0], ["O", "4c", 0.4645, 0.25, 0.6069], ["O", "8d", 0.1983, 0.5546, 0.6935]], "relaxed_in": "r²SCAN+U (U = 1 eV on Cr)", "starting_structure": "a measured one from the Crystallography Open Database"}, "measured": ["The measured optical gap is 3.28 eV, from a Tauc plot for a direct gap, at an unstated temperature, by diffuse reflectance, on a powder, taken here to be of the form with space group Pnma (Shi et al., Physical Review B, 2022). The calculation holds the 4f electrons of Dy in the core, and so leaves out their levels, which may set a measured gap.", "A measured optical gap includes the effect of vibrations, which usually narrow it, by as much as 1 eV in the widest gaps. The exciton's binding lowers it too, and only some calculations include that. It can lie above a calculated one where the gap is indirect or forbidden, or where it is read from a Tauc plot, which depends on the kind of transition that is assumed."], "ground_state": {"method": "r²SCAN+U", "program": "our DFT code", "energy_above_hull_meV_per_atom": 0, "magnetic_order_without_4f_moments": "antiferromagnetic"}, "notes_on_the_results": {"notes": ["Every transition is moved up by 1.45 eV, which makes the least direct gap 4.50 eV, as in HSE06. The band gap in HSE06 is 4.42 eV, and without phonons nothing is absorbed between the two.", "The transition across r²SCAN+U's least direct gap, at the zone-boundary point k = (0.5, 0, 0.5), is forbidden or nearly so: its Kane energy 2|p|²/m is under 0.01 eV. The first transition at that point whose mean Kane energy is 1 eV or more lies 1.71 eV higher.", "Some polarisation reaches 1 per μm at 4.63 eV, and at 4.75 eV all of them do, a spread of 0.12 eV. By axis, it is first reached at 4.67 eV along a, 4.63 eV along b and 4.75 eV along c.", "Up to 12 eV, the mean ε₂, smoothed, has peaks of 0.95 at 5.3 eV, 3.4 at 6.3 eV, 5.7 at 7.7 eV and 5.8 at 10.0 eV.", "The remaining notes are on the crystal's structure and ground state.", "Learned potentials relaxed some other structures of this formula and put them higher, and DFT didn't calculate them, so one may still be lower."]}, "run_times": {"this_property": ["Our DFT code, HSE06 single point with band energies (20 atoms, 32 k-points, bands at 2 k-points, spin-polarised): 2.6 min on 16 vCPUs (AMD EPYC).", "Our DFT code, r²SCAN+U single point with independent-particle optics, 2 runs (20 atoms, 200 k-points, spin-polarised): 43 s (1 k-point for the optics, 70 empty bands) and 16 min (92 empty bands) on 16 vCPUs (AMD EPYC).", "Together these used 5.2 vCPU-hours."]}}